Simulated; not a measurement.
{"material": "amorphous Si₁O₁.₄₅N₀.₃₆ on monolayer WSe₂", "family": "amorphous insulators on monolayer channels", "design": {"channel": "WSe2", "host": "Si", "guest": null, "share": 0.5, "nitrogen": 0.2}, "what": "one periodic stack of amorphous Si₁O₁.₄₅N₀.₃₆ and monolayer WSe₂, with two interfaces", "formula": "W12H8N18O77Se24Si50", "method": "A stack is periodic, with one perfect trigonal prismatic sheet of 12 formula units between the two faces of a film of the insulator. The film was melted and quenched alone by the learned potential PET-MAD, with every mass set to 25 u, and four hydrogens on each face, which extra anions balance (two H₂O in an oxide). Restraints kept it within 21 Å, the anions apart, and each hydrogen on an anion near its face. That potential, with D3's dispersion, laid the sheet on the film and set the stack's height. Then r²SCAN+rVV10 relaxed its atoms for up to about eight steps at Γ, and r²SCAN at one other k-point lined up the sheet and the film's middle by the potentials at their atoms. The insulator's edges are medians over 6 cells of the glass alone, which PET-MAD quenched and r²SCAN relaxed. They are from PBE0 with 1/ε∞ of exact exchange, in one snapshot of PET-MAD's zero-point and 300 K vibrations. The sheet is cut from the 2H crystal, as r²SCAN+rVV10 relaxes that. Its edges are the free sheet's in HSE06, each moved as spin–orbit coupling moves r²SCAN's. The code is our DFT code, but for the crystal, the spin–orbit shifts and the glass's ε∞, which are VASP's.", "check_against_measurements": {"summary": "This method failed its check, against 20 barriers for holes by photoemission on MoS₂ and WS₂ of one or more layers. A change of insulator was 1.31 eV off (root mean square), where 0.5 was allowed and predicting no change gives 1.28. The values were 1.0 eV off, and the worst, one each of TiO₂ and ZnO, 2.5 eV. Three changes of channel on silica were 0.95 eV off, against 0.57. Six conduction edges by internal photoemission were from 0.4 eV too low to 1.4 eV too high. These figures are from before hydrogen was tethered to the anions in the melt. The channel's gap, which the barrier for electrons subtracts, is unchecked, as are the density, the permittivity and the bonds.", "properties": {}}, "caveats": ["The barriers rest on the dipoles of the film's faces, which the potential and the assumed amount of hydrogen set, and the standard errors leave that out. The potential feels no long-range field, and nothing keeps a film unpolarised. So a stack's barriers are for the film's middle, between faces whose own can differ by 2 eV. An insulator that is grown on a sheet may meet it quite differently, and its screening of the sheet's gap isn't included.", "A stack has a gap if r²SCAN gives it over 0.3 eV at its one k-point. The others are averaged in, and the mean is unsound if they are the majority.", "By our own rule, a cell is partly crystallised if its cations' strongest Bragg peak is over half a perfect crystal's. Glassy ones have 0.15 to 0.4 of it, and some lie between.", "The hybrid's gaps of these glasses can miss those of real films by about 2 eV either way. Silica's is 9.9 eV against a measured 8.9 (Afanas'ev and Stesmans, 2000).", "The quick quench leaves defects in some films, such as molecules of water, or silicon with under four anions."], "against_photoemission": "This very pair wasn't compared. In the check's SiO₂ on multilayer WSe₂, the insulator's conduction edge over the channel's valence edge is 0.41 eV below one group's measured value. Nitrogen moves the valence edge, and this design may miss by another amount.", "this_stack": {"electron_barrier_ev": 0.25, "hole_barrier_ev": 5.385, "r2scan_gap_at_one_k_point_ev": 1.825}, "mean_of_all_stacks": {"electron_barrier_ev": 2.027, "hole_barrier_ev": 3.606, "percent_with_a_gap": 75.0}, "partly_crystallised": false, "strongest_bragg_peak_of_the_cations": 0.218, "closest_pair_across_without_hydrogen": {"atoms": "Se–O", "angstrom": 2.91}, "hydrogens_on_no_anion": 0, "oxygens_with_two_or_more_hydrogens": 0, "silicons_with_under_four_anions": 1, "quench_ps": 14.1, "structure_from_learned_potential": {"lattice_angstrom": [[11.424, 0.0, 0.0], [-5.712, 9.894, 0.0], [0.0, 0.0, 27.895]], "sites_fractional": [["W", 0.165, 0.6805, 0.0579], ["Se", 0.83, 0.3468, 0.9981], ["Se", 0.8304, 0.3465, 0.1176], ["W", 0.3312, 0.0139, 0.0578], ["Se", 0.9971, 0.6798, 0.9994], ["Se", 0.9976, 0.6804, 0.1176], ["W", 0.1645, 0.1817, 0.0574], ["Se", 0.8304, 0.8479, 0.9994], ["Se", 0.8305, 0.8475, 0.1179], ["W", 0.3311, 0.5152, 0.0565], ["Se", 0.9966, 0.1798, 0.998], ["Se", 0.9984, 0.182, 0.1173], ["W", 0.4976, 0.8475, 0.0577], ["Se", 0.1631, 0.5139, 0.9975], ["Se", 0.1648, 0.5134, 0.117], ["W", 0.4978, 0.3478, 0.0571], ["Se", 0.1644, 0.0139, 0.9987], ["Se", 0.1654, 0.0159, 0.1175], ["W", 0.6636, 0.6807, 0.0581], ["Se", 0.331, 0.3473, 0.9971], ["Se", 0.3316, 0.3499, 0.1155], ["W", 0.8301, 0.0145, 0.0583], ["Se", 0.4991, 0.6821, 0.9976], ["Se", 0.4962, 0.6799, 0.1173], ["W", 0.6639, 0.1801, 0.0578], ["Se", 0.331, 0.8473, 0.998], ["Se", 0.331, 0.8474, 0.1176], ["W", 0.8298, 0.5127, 0.0582], ["Se", 0.4977, 0.18, 0.9978], ["Se", 0.497, 0.1812, 0.1171], ["W", 0.9977, 0.8481, 0.0585], ["Se", 0.6652, 0.515, 0.9981], ["Se", 0.6629, 0.5132, 0.1175], ["W", 0.9968, 0.3471, 0.0575], ["Se", 0.6644, 0.014, 0.9979], ["Se", 0.6633, 0.0139, 0.1179], ["O", 0.7388, 0.4759, 0.7366], ["Si", 0.8032, 0.3184, 0.4363], ["O", 0.9652, 0.6836, 0.5845], ["N", 0.5522, 0.2591, 0.3203], ["Si", 0.2872, 0.1895, 0.4313], ["N", 0.1481, 0.7474, 0.4281], ["N", 0.1309, 0.2706, 0.283], ["O", 0.143, 0.8666, 0.5198], ["Si", 0.4352, 0.3996, 0.6648], ["O", 0.9627, 0.4263, 0.8716], ["N", 0.7423, 0.1726, 0.3201], ["O", 0.0733, 0.7526, 0.6683], ["O", 0.4996, 0.6303, 0.3203], ["Si", 0.6958, 0.4258, 0.6825], ["O", 0.3858, 0.2471, 0.6453], ["O", 0.4084, 0.7148, 0.6363], ["Si", 0.8247, 0.7915, 0.455], ["Si", 0.4538, 0.8627, 0.3283], ["N", 0.2808, 0.1474, 0.7724], ["Si", 0.9287, 0.2282, 0.7518], ["O", 0.1172, 0.9813, 0.6027], ["Si", 0.5838, 0.3524, 0.4858], ["O", 0.3514, 0.813, 0.2841], ["O", 0.5449, 0.1016, 0.5116], ["Si", 0.4602, 0.9077, 0.8122], ["Si", 0.858, 0.301, 0.2838], ["O", 0.4527, 0.53, 0.2342], ["N", 0.182, 0.8669, 0.7563], ["O", 0.65, 0.5168, 0.2844], ["O", 0.3293, 0.1048, 0.5424], ["O", 0.6221, 0.5002, 0.467], ["O", 0.8502, 0.015, 0.5537], ["Si", 0.8181, 0.0453, 0.6069], ["O", 0.8493, 0.0983, 0.8738], ["O", 0.2992, 0.5891, 0.559], ["Si", 0.3879, 0.2309, 0.3243], ["O", 0.5643, 0.8853, 0.7791], ["O", 0.8326, 0.7333, 0.6515], ["Si", 0.925, 0.9707, 0.5154], ["Si", 0.2967, 0.5518, 0.5037], ["O", 0.4362, 0.2553, 0.46], ["O", 0.3858, 0.4785, 0.6301], ["O", 0.9085, 0.4764, 0.4157], ["Si", 0.0469, 0.8856, 0.8578], ["Si", 0.8165, 0.7828, 0.7924], ["O", 0.5639, 0.3113, 0.2226], ["Si", 0.046, 0.3008, 0.6506], ["O", 0.6914, 0.6302, 0.7946], ["Si", 0.2257, 0.9024, 0.4572], ["O", 0.0877, 0.9828, 0.6912], ["Si", 0.7509, 0.0258, 0.3245], ["N", 0.0012, 0.1572, 0.7884], ["Si", 0.454, 0.1534, 0.6584], ["Si", 0.1542, 0.1659, 0.8029], ["N", 0.0215, 0.3083, 0.7064], ["O", 0.5335, 0.9479, 0.69], ["O", 0.3302, 0.1819, 0.3771], ["N", 0.9062, 0.2354, 0.4446], ["O", 0.7265, 0.3504, 0.4795], ["O", 0.3208, 0.6721, 0.4679], ["Si", 0.928, 0.6667, 0.6409], ["N", 0.3903, 0.7442, 0.3758], ["O", 0.445, 0.5378, 0.407], ["O", 0.5181, 0.9432, 0.8662], ["O", 0.3936, 0.3928, 0.7211], ["Si", 0.6403, 0.3701, 0.2728], ["O", 0.9396, 0.7792, 0.8184], ["O", 0.9819, 0.8477, 0.9109], ["Si", 0.6038, 0.161, 0.35], ["N", 0.0702, 0.0435, 0.8471], ["O", 0.7773, 0.0907, 0.738], ["Si", 0.6865, 0.4853, 0.7894], ["O", 0.8938, 0.3288, 0.7845], ["O", 0.9603, 0.6152, 0.495], ["O", 0.2737, 0.1303, 0.2862], ["O", 0.3242, 0.2862, 0.2115], ["O", 0.1448, 0.4284, 0.4887], ["O", 0.0005, 0.3988, 0.3115], ["Si", 0.3074, 0.5579, 0.6152], ["N", 0.6552, 0.8263, 0.6924], ["O", 0.5591, 0.3211, 0.5435], ["O", 0.6633, 0.7263, 0.4476], ["Si", 0.9798, 0.151, 0.2581], ["N", 0.647, 0.1867, 0.4116], ["O", 0.4921, 0.1102, 0.6069], ["O", 0.8928, 0.7166, 0.424], ["Si", 0.8061, 0.0537, 0.4345], ["O", 0.788, 0.4667, 0.8247], ["Si", 0.392, 0.5946, 0.3637], ["Si", 0.1676, 0.7627, 0.8033], ["O", 0.4447, 0.032, 0.7885], ["O", 0.4285, 0.5343, 0.4977], ["Si", 0.5363, 0.5738, 0.4543], ["O", 0.8587, 0.8336, 0.7373], ["O", 0.1492, 0.4539, 0.6282], ["O", 0.796, 0.8957, 0.8205], ["O", 0.6035, 0.2599, 0.682], ["Si", 0.9198, 0.0473, 0.8344], ["O", 0.1206, 0.2068, 0.636], ["N", 0.1788, 0.2452, 0.4376], ["Si", 0.1518, 0.4209, 0.3017], ["O", 0.7895, 0.014, 0.3792], ["Si", 0.9762, 0.7316, 0.5306], ["O", 0.6573, 0.9965, 0.4598], ["O", 0.5285, 0.3733, 0.7958], ["O", 0.0579, 0.0908, 0.2255], ["Si", 0.4877, 0.1595, 0.553], ["Si", 0.2117, 0.1996, 0.2495], ["O", 0.8996, 0.2039, 0.6181], ["O", 0.1657, 0.8481, 0.8512], ["N", 0.8786, 0.9659, 0.4576], ["O", 0.8981, 0.229, 0.2402], ["O", 0.2697, 0.3303, 0.8092], ["O", 0.4038, 0.3778, 0.3131], ["N", 0.8818, 0.8016, 0.5146], ["O", 0.0504, 0.6047, 0.7998], ["O", 0.8674, 0.0294, 0.2911], ["N", 0.3381, 0.0234, 0.6936], ["Si", 0.5532, 0.0548, 0.4563], ["Si", 0.1654, 0.8932, 0.6974], ["Si", 0.6424, 0.9491, 0.7298], ["Si", 0.38, 0.322, 0.7733], ["O", 0.8386, 0.5065, 0.6528], ["O", 0.3135, 0.7709, 0.8102], ["Si", 0.1738, 0.0137, 0.5484], ["O", 0.8937, 0.9786, 0.6459], ["N", 0.3854, 0.9293, 0.4469], ["O", 0.2271, 0.5419, 0.2618], ["O", 0.6053, 0.8971, 0.3127], ["O", 0.6559, 0.9473, 0.6108], ["Si", 0.5085, 0.5192, 0.2864], ["O", 0.599, 0.4806, 0.6621], ["Si", 0.9746, 0.6327, 0.4364], ["Si", 0.314, 0.7633, 0.4252], ["O", 0.2377, 0.4787, 0.3518], ["O", 0.2043, 0.0267, 0.4474], ["Si", 0.5496, 0.8467, 0.6524], ["Si", 0.3244, 0.0295, 0.7569], ["O", 0.4758, 0.0058, 0.349], ["Si", 0.9261, 0.4574, 0.8177], ["Si", 0.0796, 0.2976, 0.4539], ["O", 0.0855, 0.0709, 0.5244], ["Si", 0.8033, 0.8318, 0.6844], ["O", 0.7908, 0.3898, 0.2679], ["Si", 0.0696, 0.0511, 0.6441], ["H", 0.3054, 0.5443, 0.2461], ["H", 0.3006, 0.7173, 0.2754], ["H", 0.4699, 0.2939, 0.217], ["H", 0.4005, 0.4338, 0.2196], ["H", 0.9729, 0.7679, 0.9262], ["H", 0.8865, 0.1951, 0.8763], ["H", 0.6147, 0.9838, 0.8701], ["H", 0.0574, 0.4699, 0.8792]]}, "structure_after_r2scan": {"lattice_angstrom": [[11.424, 0.0, 0.0], [-5.712, 9.894, 0.0], [0.0, 0.0, 27.895]], "sites_fractional": [["W", 0.1373, 0.7, 0.0584], ["Se", 0.8018, 0.3665, 0.9982], ["Se", 0.8016, 0.365, 0.1185], ["W", 0.302, 0.0329, 0.0575], ["Se", 0.9677, 0.697, 0.0005], ["Se", 0.9692, 0.6999, 0.1181], ["W", 0.1364, 0.2007, 0.0576], ["Se", 0.8026, 0.8669, 0.9982], ["Se", 0.8024, 0.867, 0.1181], ["W", 0.3023, 0.5341, 0.0568], ["Se", 0.9688, 0.2003, 0.9981], ["Se", 0.9697, 0.2002, 0.1176], ["W", 0.4692, 0.8672, 0.0576], ["Se", 0.1345, 0.5335, 0.9977], ["Se", 0.1366, 0.533, 0.1178], ["W", 0.4685, 0.3671, 0.0576], ["Se", 0.1357, 0.0338, 0.998], ["Se", 0.1371, 0.0344, 0.1176], ["W", 0.6361, 0.7002, 0.0581], ["Se", 0.3024, 0.3668, 0.9972], ["Se", 0.302, 0.369, 0.1166], ["W", 0.802, 0.0331, 0.058], ["Se", 0.4706, 0.7013, 0.9976], ["Se", 0.4683, 0.7, 0.1174], ["W", 0.6358, 0.1998, 0.0579], ["Se", 0.302, 0.8662, 0.9977], ["Se", 0.3033, 0.8675, 0.1179], ["W", 0.8, 0.5308, 0.0589], ["Se", 0.4691, 0.2, 0.9978], ["Se", 0.4679, 0.1995, 0.1171], ["W", 0.9693, 0.8679, 0.0582], ["Se", 0.6363, 0.5336, 0.9982], ["Se", 0.6337, 0.5326, 0.1183], ["W", 0.9686, 0.367, 0.058], ["Se", 0.6362, 0.0337, 0.9978], ["Se", 0.6353, 0.0331, 0.1178], ["O", 0.7477, 0.4782, 0.7349], ["Si", 0.8066, 0.3123, 0.4362], ["O", 0.9754, 0.6795, 0.5844], ["N", 0.5555, 0.2542, 0.3203], ["Si", 0.2906, 0.1829, 0.4306], ["N", 0.1522, 0.7417, 0.428], ["N", 0.1356, 0.2669, 0.2834], ["O", 0.1476, 0.8598, 0.5191], ["Si", 0.4452, 0.3943, 0.663], ["O", 0.9707, 0.4088, 0.8692], ["N", 0.7462, 0.1677, 0.3204], ["O", 0.0834, 0.7488, 0.6681], ["O", 0.5031, 0.625, 0.3201], ["Si", 0.7051, 0.4228, 0.6814], ["O", 0.3945, 0.2413, 0.6438], ["O", 0.4166, 0.7088, 0.6366], ["Si", 0.8294, 0.7865, 0.4557], ["Si", 0.4582, 0.8581, 0.3283], ["N", 0.2938, 0.1449, 0.7716], ["Si", 0.9408, 0.2249, 0.7518], ["O", 0.1207, 0.9722, 0.6019], ["Si", 0.5868, 0.3448, 0.4853], ["O", 0.3534, 0.8095, 0.285], ["O", 0.5518, 0.096, 0.5114], ["Si", 0.4722, 0.9046, 0.8123], ["Si", 0.8627, 0.2977, 0.2846], ["O", 0.4516, 0.5234, 0.2343], ["N", 0.1934, 0.8631, 0.7563], ["O", 0.6517, 0.511, 0.284], ["O", 0.3355, 0.0945, 0.5432], ["O", 0.6253, 0.4925, 0.4664], ["O", 0.8612, 0.0142, 0.5541], ["Si", 0.8257, 0.0402, 0.6073], ["O", 0.8624, 0.0967, 0.8734], ["O", 0.3062, 0.5851, 0.5588], ["Si", 0.3911, 0.2257, 0.3238], ["O", 0.5767, 0.8825, 0.7792], ["O", 0.843, 0.729, 0.6517], ["Si", 0.9324, 0.9666, 0.5155], ["Si", 0.3016, 0.546, 0.5035], ["O", 0.4386, 0.2471, 0.4601], ["O", 0.3934, 0.4721, 0.6287], ["O", 0.9121, 0.4704, 0.4159], ["Si", 0.0588, 0.8838, 0.858], ["Si", 0.8301, 0.782, 0.7928], ["O", 0.5692, 0.3037, 0.2229], ["Si", 0.0548, 0.2944, 0.6499], ["O", 0.7037, 0.6299, 0.7944], ["Si", 0.2303, 0.8968, 0.4565], ["O", 0.0985, 0.9799, 0.6907], ["Si", 0.7552, 0.0214, 0.3242], ["N", 0.013, 0.1544, 0.788], ["Si", 0.4632, 0.1486, 0.6582], ["Si", 0.1665, 0.1639, 0.8019], ["N", 0.0343, 0.3012, 0.7059], ["O", 0.544, 0.9437, 0.69], ["O", 0.3347, 0.175, 0.3769], ["N", 0.9096, 0.2295, 0.4443], ["O", 0.7309, 0.3449, 0.4796], ["O", 0.3241, 0.6651, 0.4677], ["Si", 0.938, 0.6623, 0.6409], ["N", 0.3967, 0.7397, 0.376], ["O", 0.4502, 0.5332, 0.407], ["O", 0.5265, 0.9399, 0.8663], ["O", 0.4067, 0.3889, 0.7194], ["Si", 0.6446, 0.3657, 0.2726], ["O", 0.9547, 0.7786, 0.8172], ["O", 0.9852, 0.8487, 0.9091], ["Si", 0.6072, 0.1564, 0.3497], ["N", 0.0848, 0.0422, 0.8459], ["O", 0.789, 0.0875, 0.7371], ["Si", 0.6982, 0.4851, 0.7887], ["O", 0.9053, 0.3268, 0.7831], ["O", 0.9648, 0.6087, 0.495], ["O", 0.2761, 0.125, 0.2862], ["O", 0.3305, 0.2824, 0.2117], ["O", 0.1499, 0.4216, 0.489], ["O", 0.0044, 0.3932, 0.3132], ["Si", 0.3151, 0.5525, 0.6148], ["N", 0.6651, 0.8216, 0.6925], ["O", 0.5624, 0.3145, 0.5431], ["O", 0.6678, 0.7208, 0.4489], ["Si", 0.9848, 0.1486, 0.2578], ["N", 0.6507, 0.1818, 0.4116], ["O", 0.5031, 0.106, 0.6067], ["O", 0.8971, 0.7114, 0.4248], ["Si", 0.8104, 0.0475, 0.4341], ["O", 0.8002, 0.4652, 0.823], ["Si", 0.3966, 0.5893, 0.3635], ["Si", 0.1785, 0.7596, 0.8041], ["O", 0.4576, 0.0289, 0.7877], ["O", 0.433, 0.5278, 0.4977], ["Si", 0.5409, 0.568, 0.4542], ["O", 0.8712, 0.8324, 0.7373], ["O", 0.1572, 0.4476, 0.6275], ["O", 0.8101, 0.8946, 0.8208], ["O", 0.6119, 0.2568, 0.6821], ["Si", 0.9336, 0.046, 0.8349], ["O", 0.1274, 0.1999, 0.6338], ["N", 0.1824, 0.2389, 0.4373], ["Si", 0.1557, 0.4161, 0.3026], ["O", 0.7934, 0.0068, 0.3789], ["Si", 0.9817, 0.7252, 0.5305], ["O", 0.6616, 0.9902, 0.4594], ["O", 0.5404, 0.372, 0.7948], ["O", 0.0622, 0.0887, 0.2254], ["Si", 0.4949, 0.1534, 0.553], ["Si", 0.2159, 0.1956, 0.2489], ["O", 0.9058, 0.1988, 0.6188], ["O", 0.1772, 0.8455, 0.8517], ["N", 0.883, 0.9605, 0.458], ["O", 0.9034, 0.2275, 0.2409], ["O", 0.2811, 0.3287, 0.8067], ["O", 0.4073, 0.3732, 0.3138], ["N", 0.8883, 0.797, 0.5152], ["O", 0.0611, 0.6017, 0.8008], ["O", 0.8719, 0.0263, 0.2908], ["N", 0.3478, 0.0183, 0.6932], ["Si", 0.5583, 0.0496, 0.4558], ["Si", 0.1753, 0.8893, 0.6977], ["Si", 0.6537, 0.9458, 0.7299], ["Si", 0.3922, 0.3194, 0.7721], ["O", 0.8489, 0.5015, 0.6521], ["O", 0.3251, 0.7687, 0.8096], ["Si", 0.1797, 0.0068, 0.548], ["O", 0.9015, 0.973, 0.6459], ["N", 0.3899, 0.9231, 0.4474], ["O", 0.2316, 0.539, 0.2636], ["O", 0.6093, 0.8926, 0.3126], ["O", 0.6639, 0.9396, 0.6106], ["Si", 0.5101, 0.5132, 0.2856], ["O", 0.6089, 0.4757, 0.6586], ["Si", 0.9787, 0.6269, 0.4364], ["Si", 0.3188, 0.7575, 0.425], ["O", 0.2409, 0.4735, 0.3532], ["O", 0.2084, 0.0207, 0.4475], ["Si", 0.5583, 0.8406, 0.6528], ["Si", 0.3361, 0.0254, 0.7569], ["O", 0.4802, 0.0006, 0.3499], ["Si", 0.9372, 0.4526, 0.8177], ["Si", 0.0842, 0.2928, 0.4531], ["O", 0.0936, 0.0661, 0.5238], ["Si", 0.8128, 0.8265, 0.6848], ["O", 0.7963, 0.3879, 0.2699], ["Si", 0.0772, 0.045, 0.6435], ["H", 0.3064, 0.5391, 0.246], ["H", 0.3026, 0.7147, 0.275], ["H", 0.476, 0.2873, 0.2161], ["H", 0.4015, 0.4268, 0.2187], ["H", 0.9656, 0.7677, 0.9266], ["H", 0.9053, 0.1927, 0.8801], ["H", 0.622, 0.9825, 0.873], ["H", 0.0027, 0.47, 0.896]]}, "definitions": "The barrier for holes is the channel's valence edge less the insulator's, and that for electrons is the insulator's conduction edge less the channel's. By our own rule, the glass's valence edge passes over one filled level for every 20 anions, which in oxides usually puts it 0.2 to 0.7 eV under the highest, and with nitrogen can put it further. Its conduction edge passes over up to as many empty levels that are spread over fewer than ten atoms.", "run_times": ["r²SCAN and HSE06 on the channel in our DFT code, 2 runs (3 to 12 atoms): 24 to 45 s each on 16 vCPUs (AMD EPYC, Intel Xeon).", "melt, quench and vibrations of the glass with PET-MAD, 6 runs (121 atoms): 1,526 to 1,768 s each on 4 vCPUs (Intel Xeon).", "r²SCAN relaxation of the glass in our DFT code, 6 runs (121 atoms): 119 to 493 s each on 16 vCPUs (AMD EPYC, Intel Xeon).", "levels of the glass in our DFT code, once with HSE06 and twice with dielectric-dependent PBE0, 6 runs (121 atoms): 172 to 542 s each on 16 vCPUs (AMD EPYC, Intel Xeon).", "melt and quench of the film with PET-MAD, 16 runs (153 atoms): 1,335 to 2,993 s each on 4 vCPUs (AMD EPYC, Intel Xeon).", "relaxation of the sheet on the film with PET-MAD and D3, 16 runs (189 atoms): 629 to 1,672 s each on 4 vCPUs (AMD EPYC).", "r²SCAN+rVV10 relaxation of the stack in our DFT code, 16 runs (189 atoms): 89 to 217 s each on 16 vCPUs (AMD EPYC, Intel Xeon)."]}